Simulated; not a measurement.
{"formula": "CaAg2HfF8", "space_group": "Pmmm", "property": "relaxed structure and formation energy", "method": {"name": "r²SCAN", "program": "dft", "known_error": "On oxides and halides in our tests, it missed measured formation enthalpies by 0.07 eV per atom and volumes by 1% on average. Its competing phases and elements may have used any of our builds. Put on one zero, their energies agreed within 0.13 meV per atom in nine of ten, but about one magnetic run in fifty ended in another state."}, "notes": ["A learned potential took the relaxation's first steps, and DFT finished it. No distortion of lower symmetry was looked for, except any that an order of spins or orbitals brings, so the crystal may be unstable against one.", "The values with spin–orbit coupling rest on a further run, with no atom moved. All the others leave it out.", "The hull is built from a list of measured and predicted phases of these elements, in the same method. Most of those were relaxed by a learned potential and then loosely by DFT, which in a few left the potential's cell as it was.", "In our tests the cohesive energies of 22 transition metals missed by 0.4 eV per atom on average, and a compound carries its elements' errors in proportion.", "A label such as F1 counts that element's sites, in the structure's order.", "The formation energy is relative to fcc Ag, fcc Ca, hcp Hf and F₂ molecules.", "Our list of phases has no other structure of this formula, so none was compared.", "r²SCAN puts Cu's and Ag's filled d levels too high, so such a compound's gap is typically 1 to 2 eV too narrow, and can close."], "structure": {"cell": {"a": 3.716, "b": 5.876, "c": 7.596}, "sites": [["Ag", "2q", 0, 0, 0.2355], ["Ca", "1f", 0.5, 0.5, 0], ["Hf", "1h", 0.5, 0.5, 0.5], ["F", "2m", 0, 0.2725, 0], ["F", "2n", 0, 0.3044, 0.5], ["F", "4v", 0.5, 0.2898, 0.2826]], "relaxed_in": "r²SCAN", "before_relaxation": {"source": "a calculated one from the Alexandria database", "space_group": "Pmmm", "cell": {"a": 3.757, "b": 5.982, "c": 7.725}, "sites": [["Ag", "2q", 0, 0, 0.2349], ["Ca", "1f", 0.5, 0.5, 0], ["Hf", "1h", 0.5, 0.5, 0.5], ["F", "2m", 0, 0.2729, 0], ["F", "2n", 0, 0.3074, 0.5], ["F", "4v", 0.5, 0.2925, 0.2854]]}}, "values": {"formation_energy_eV_per_atom": -3.106, "energy_above_hull_meV_per_atom": 66, "cohesive_energy_eV_per_atom": 4.87, "band_gap_eV": 2.96, "gap_is_direct": false, "least_direct_gap_eV": 3.01, "density_g_per_cm3": 5.87, "volume_Å3_per_atom": 13.82, "magnetic_order": "none", "formation_energy_with_spin_orbit_eV_per_atom": -3.102, "band_gap_with_spin_orbit_eV": 2.88, "least_direct_gap_with_spin_orbit_eV": 2.93, "dimensions_of_bonding": 3, "is_polar": false, "nearest_neighbours_Å": {"Hf–F": 2.06, "Ca–F": 2.29, "Ag–F": 2.4}, "neighbours": {"Ag": "8 F (2 at 2.40, 4 at 2.55 and 2 at 2.69 Å) [distorted AgF₈ cube]", "Ca": "8 F (4 at 2.29 and 4 at 2.48 Å) [CaF₈ cube]", "Hf": "8 F (4 at 2.06 and 4 at 2.18 Å) [HfF₈ cube]", "F1": "2 Ca at 2.29 Å and 2 Ag at 2.40 Å", "F2": "2 Hf at 2.18 Å (117° apart) and 2 Ag at 2.69 Å", "F3": "1 Hf at 2.06 Å, 1 Ca at 2.48 Å and 2 Ag at 2.55 Å"}, "shortest_distances_of_other_pairs_Å": {"Ag–Ag": 3.58, "Ca–Ca": 3.72, "Hf–Hf": 3.72, "Ca–Hf": 3.8, "Ag–Ca": 3.91}, "lowest_mixture_of_other_formulas": [{"formula": "Ca5Hf3F22", "space_group": "P2_12_12", "share_of_atoms": 0.5, "formation_energy_eV_per_atom": -4.193, "structure_is_by_analogy": true}, {"formula": "Ag2HfF6", "space_group": "C2/c", "share_of_atoms": 0.3, "formation_energy_eV_per_atom": -2.814, "structure_is_by_analogy": true}, {"formula": "AgF", "space_group": "P6_3/mmc", "share_of_atoms": 0.2, "formation_energy_eV_per_atom": -1.159, "structure_is_from": "our own calculations"}], "energy_above_that_mixture_meV_per_atom": 66}, "notes_on_the_results": {"notes": ["Through its 8 F, Ag shares edges with 4 Ag, 4 Ca and 4 Hf. Through its 8 F, Ca shares edges with 8 Ag, 2 Ca and 2 Hf. Through its 8 F, Hf shares edges with 8 Ag, 2 Ca and 2 Hf.", "The AgF in the mixture lies 20 meV per atom below a measured form, which is in space group Fm-3m (COD 9008598).", "No moments survive from a start with parallel spins.", "The band gap is indirect, from the zone-boundary point k = (0.5, 0, 0.5) to Γ. The least direct gap lies at Γ. Here k is in the reciprocal axes of the conventional cell."]}, "run_times": {"relaxation_and_ground_state": ["The learned potential PET-MAD, first guess at the structure, which DFT may not use (12 atoms): 12 s on 4 vCPUs (Intel Xeon).", "r²SCAN single point, 3 runs (12 atoms): from 8 s (40 k-points) to 21 s (240 k-points) on 4 vCPUs (AMD EPYC), summing to 41 s.", "r²SCAN relaxation (12 atoms, 48 k-points, 5 steps): 12 s on 4 vCPUs (AMD EPYC).", "r²SCAN single point with band energies, 2 runs (12 atoms, 48 k-points): 8 s (bands at 8 k-points) and 24 s (bands at 88 k-points) on 4 vCPUs (AMD EPYC).", "r²SCAN+SOC single point with band energies (12 atoms, 40 k-points, bands at 14 k-points): 11 s on 16 vCPUs (AMD EPYC).", "Together these used 9.4 vCPU-minutes."]}}